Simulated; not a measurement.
{"material": "amorphous Y₀.₈Sr₀.₂O₁.₂N₀.₁₃ on SiGe₃", "family": "amorphous insulators on silicon, germanium and other cubic channels", "design": {"channel": "SiGe3", "host": "Y", "guest": "Sr", "share": 0.2, "nitrogen": 0.1}, "what": "one periodic stack of amorphous Y₀.₈Sr₀.₂O₁.₂N₀.₁₃ and SiGe₃(001), with two interfaces", "formula": "Sr10Y40Ge64N8O74Si24", "method": "A stack is periodic, with two abrupt interfaces on SiGe₃(001), and has no native oxide, interlayer, hydrogen or fixed charge. The insulator has just enough extra anions to take the electrons of the faces' cut bonds. The channel is an unstrained, ordered cell of eight atoms, and not a random alloy. The insulator was melted and quenched between the faces by the learned potential PET-MAD, with every mass set to 25 u, under restraints that keep the channel whole, its back bonds free of anions, the anions apart and the film unpolarised. Then r²SCAN relaxed it for up to about eight steps at one k-point, with the channel's inner planes held, and lined up the two sides by the potentials at their atoms. The insulator's edges are medians over 6 cells of the glass alone, which PET-MAD quenched and r²SCAN relaxed. They are from PBE0 with 1/ε∞ of exact exchange, in one snapshot of PET-MAD's zero-point and 300 K vibrations. The channel's edges are HSE06's at r²SCAN's lattice, with the valence edge raised as spin–orbit coupling raises r²SCAN's. The code is our DFT code, but for the channel's lattice and spin–orbit shift and the glass's ε∞, which are VASP's.", "check_against_measurements": {"summary": "This method failed its check, against internal photoemission from one group on 12 channels and photoemission from seven groups on silicon. Between channels, a change in the insulator's conduction edge over the channel's valence edge was 0.68 eV off (root mean square), where 0.5 was allowed and predicting no change gives 0.70. A change of insulator was 0.69 eV off for electrons, against 0.64, and 0.87 for holes, against 0.92. Without silica, both were about twice as far off as predicting no change. Against internal photoemission, the conduction edges of insulators other than silica lay 0.5 eV too low on silicon, on average, and 0.5 eV too high on germanium. Barriers for holes were 0.7 eV too high on average, and Al₂O₃'s and HfO₂'s on silicon 0.9 to 2.3 eV too high. Nine of the alloy channels weren't compared, SiGe among them. The channel's gap, which the barrier for electrons subtracts, is unchecked, as are the density, the permittivity and the bonds.", "properties": {}}, "caveats": ["The potential feels no long-range field, and it sets where the ions near the interface end up, and so the interface's dipole. Melting eight pairs again in r²SCAN moved their mean barriers by up to 0.7 eV, and the standard errors leave that out.", "A stack has a gap if r²SCAN gives it over 0.3 eV at its one k-point. The others are averaged in, and the mean is unsound if they are the majority.", "By our own rule, a cell is partly crystallised if its cations' strongest Bragg peak is over half a perfect crystal's. Glassy ones have 0.15 to 0.4 of it, and some lie between.", "The hybrid's gaps of these glasses can miss those of real films by about 2 eV either way. Silica's is 9.9 eV against a measured 8.9 (Afanas'ev and Stesmans, 2000)."], "this_stack": {"electron_barrier_ev": 1.316, "hole_barrier_ev": 2.05, "r2scan_gap_at_one_k_point_ev": 0.103}, "mean_of_all_stacks": {"electron_barrier_ev": 1.843, "hole_barrier_ev": 1.515, "percent_with_a_gap": 50.0}, "partly_crystallised": false, "strongest_bragg_peak_of_the_cations": 0.272, "mean_atom_of_the_channel_faces": {"bonds_to_insulator_anions": 1.875, "bonds_to_insulator_cations": 0.0, "bonds_along_the_face": 0.125, "share_with_under_four_bonds": 0.0}, "largest_force_left_ev_angstrom": 0.084, "quench_ps": 13.8, "structure_from_learned_potential": {"lattice_angstrom": [[11.229, 0.0, 0.0], [0.0, 11.229, 0.0], [0.0, 0.0, 32.94]], "sites_fractional": [["Ge", 0.9884, 0.0044, 0.4243], ["Ge", 0.2091, 0.2333, 0.4236], ["Ge", 0.0286, 0.5257, 0.4361], ["Ge", 0.2225, 0.7396, 0.4285], ["Ge", 0.5614, 0.0399, 0.4189], ["Ge", 0.7175, 0.2061, 0.4166], ["Ge", 0.5242, 0.4847, 0.4237], ["Ge", 0.7264, 0.7248, 0.4259], ["Ge", 0.3729, 0.1187, 0.3882], ["Ge", 0.3689, 0.6162, 0.3882], ["Ge", 0.8697, 0.1145, 0.3761], ["Ge", 0.878, 0.614, 0.3874], ["Si", 0.118, 0.3873, 0.384], ["Si", 0.1199, 0.8736, 0.3841], ["Si", 0.6342, 0.3651, 0.3779], ["Si", 0.6293, 0.8719, 0.3807], ["Si", 0.2477, 0.9965, 0.3433], ["Si", 0.2488, 0.4988, 0.3422], ["Si", 0.7459, 0.9906, 0.3376], ["Si", 0.7541, 0.4992, 0.3412], ["Ge", 0.9999, 0.2554, 0.3409], ["Ge", 0.9956, 0.7482, 0.3427], ["Ge", 0.4929, 0.2472, 0.3413], ["Ge", 0.4949, 0.7457, 0.343], ["Ge", 0.1264, 0.1236, 0.2983], ["Ge", 0.3736, 0.3764, 0.2983], ["Ge", 0.1264, 0.6236, 0.2983], ["Ge", 0.3736, 0.8764, 0.2983], ["Ge", 0.6264, 0.1236, 0.2983], ["Ge", 0.8736, 0.3764, 0.2983], ["Ge", 0.6264, 0.6236, 0.2983], ["Ge", 0.8736, 0.8764, 0.2983], ["Ge", 0.0014, 0.9986, 0.2547], ["Ge", 0.2486, 0.2514, 0.2547], ["Ge", 0.0014, 0.4986, 0.2547], ["Ge", 0.2486, 0.7514, 0.2547], ["Ge", 0.5014, 0.9986, 0.2547], ["Ge", 0.7486, 0.2514, 0.2547], ["Ge", 0.5014, 0.4986, 0.2547], ["Ge", 0.7486, 0.7514, 0.2547], ["Ge", 0.3736, 0.1236, 0.2121], ["Ge", 0.3736, 0.6236, 0.2121], ["Ge", 0.8736, 0.1236, 0.2121], ["Ge", 0.8736, 0.6236, 0.2121], ["Si", 0.1264, 0.3764, 0.2121], ["Si", 0.1264, 0.8764, 0.2121], ["Si", 0.6264, 0.3764, 0.2121], ["Si", 0.6264, 0.8764, 0.2121], ["Si", 0.2486, 0.9986, 0.1705], ["Si", 0.2486, 0.4986, 0.1705], ["Si", 0.7486, 0.9986, 0.1705], ["Si", 0.7486, 0.4986, 0.1705], ["Ge", 0.0014, 0.2514, 0.1704], ["Ge", 0.0014, 0.7514, 0.1704], ["Ge", 0.5014, 0.2514, 0.1704], ["Ge", 0.5014, 0.7514, 0.1704], ["Ge", 0.1264, 0.1236, 0.1278], ["Ge", 0.3736, 0.3764, 0.1278], ["Ge", 0.1264, 0.6236, 0.1278], ["Ge", 0.3736, 0.8764, 0.1278], ["Ge", 0.6264, 0.1236, 0.1278], ["Ge", 0.8736, 0.3764, 0.1278], ["Ge", 0.6264, 0.6236, 0.1278], ["Ge", 0.8736, 0.8764, 0.1278], ["Ge", 0.0054, 0.0, 0.0812], ["Ge", 0.2561, 0.2477, 0.0818], ["Ge", 0.0098, 0.4994, 0.0831], ["Ge", 0.2413, 0.7571, 0.0832], ["Ge", 0.5094, 0.997, 0.0827], ["Ge", 0.7522, 0.2494, 0.0834], ["Ge", 0.5018, 0.504, 0.0858], ["Ge", 0.7526, 0.7476, 0.0835], ["Ge", 0.3975, 0.1315, 0.0381], ["Ge", 0.3716, 0.6286, 0.0447], ["Ge", 0.8777, 0.1247, 0.0379], ["Ge", 0.8947, 0.6389, 0.0412], ["Si", 0.1451, 0.3852, 0.0395], ["Si", 0.1366, 0.8868, 0.0349], ["Si", 0.6454, 0.3998, 0.0458], ["Si", 0.6371, 0.874, 0.0396], ["Si", 0.2888, 0.9945, 0.9966], ["Si", 0.2866, 0.494, 0.9979], ["Si", 0.7651, 0.9849, 0.996], ["Si", 0.787, 0.5006, 0.0031], ["Ge", 0.9974, 0.2786, 0.0002], ["Ge", 0.9931, 0.7733, 0.9899], ["Ge", 0.5238, 0.2949, 0.9994], ["Ge", 0.4843, 0.7604, 0.0007], ["Y", 0.5341, 0.9714, 0.926], ["O", 0.9299, 0.4304, 0.8866], ["O", 0.4439, 0.8476, 0.6268], ["O", 0.4813, 0.509, 0.6209], ["Y", 0.1667, 0.1486, 0.5848], ["O", 0.0859, 0.1315, 0.4359], ["Sr", 0.4441, 0.6747, 0.6742], ["O", 0.8023, 0.9617, 0.6516], ["O", 0.9072, 0.5814, 0.5712], ["O", 0.4354, 0.8484, 0.8845], ["Y", 0.0736, 0.7979, 0.8563], ["Y", 0.3653, 0.3007, 0.7653], ["Y", 0.2993, 0.5151, 0.5929], ["O", 0.9126, 0.0161, 0.472], ["Y", 0.5673, 0.7532, 0.8459], ["O", 0.7384, 0.5643, 0.9619], ["O", 0.9429, 0.6554, 0.6679], ["O", 0.6623, 0.9004, 0.8119], ["Y", 0.8144, 0.3057, 0.9248], ["Sr", 0.3813, 0.0468, 0.6961], ["O", 0.0013, 0.1823, 0.6299], ["O", 0.6906, 0.6517, 0.8058], ["O", 0.5139, 0.416, 0.4743], ["N", 0.0016, 0.7181, 0.939], ["O", 0.606, 0.3141, 0.9531], ["O", 0.179, 0.8903, 0.8051], ["Y", 0.7922, 0.5257, 0.8452], ["O", 0.184, 0.8898, 0.899], ["Y", 0.1218, 0.596, 0.686], ["O", 0.1453, 0.1185, 0.8564], ["Y", 0.6432, 0.2776, 0.5143], ["O", 0.025, 0.2503, 0.9482], ["Sr", 0.2677, 0.735, 0.7702], ["O", 0.8615, 0.8906, 0.9743], ["O", 0.717, 0.1574, 0.7359], ["Y", 0.0616, 0.0486, 0.7966], ["O", 0.2335, 0.0647, 0.6415], ["O", 0.1923, 0.2877, 0.4747], ["O", 0.4669, 0.1218, 0.8923], ["O", 0.6903, 0.8835, 0.8973], ["O", 0.2192, 0.3873, 0.7969], ["Y", 0.1034, 0.2134, 0.6876], ["O", 0.4879, 0.686, 0.9529], ["O", 0.294, 0.8223, 0.469], ["O", 0.7704, 0.4132, 0.6485], ["O", 0.984, 0.249, 0.7986], ["O", 0.5787, 0.9664, 0.5482], ["Y", 0.6677, 0.5209, 0.6043], ["N", 0.9278, 0.9361, 0.8277], ["Y", 0.3393, 0.3419, 0.5123], ["Y", 0.8186, 0.5751, 0.5157], ["Sr", 0.7186, 0.1873, 0.6663], ["O", 0.5755, 0.9838, 0.4694], ["O", 0.6932, 0.3846, 0.8804], ["Sr", 0.0081, 0.8977, 0.6926], ["O", 0.1098, 0.6094, 0.7509], ["O", 0.2874, 0.2506, 0.7055], ["Y", 0.2968, 0.75, 0.9194], ["N", 0.8239, 0.4574, 0.7708], ["Y", 0.5026, 0.6169, 0.5048], ["O", 0.3961, 0.4024, 0.982], ["Y", 0.3131, 0.493, 0.845], ["Y", 0.8233, 0.793, 0.7949], ["Y", 0.4081, 0.3629, 0.6688], ["Sr", 0.3088, 0.2627, 0.9267], ["Y", 0.0436, 0.276, 0.8624], ["O", 0.6789, 0.1593, 0.8226], ["O", 0.7376, 0.4148, 0.5466], ["Sr", 0.9192, 0.3594, 0.5931], ["O", 0.4707, 0.2048, 0.5258], ["Y", 0.7015, 0.8241, 0.6902], ["O", 0.0261, 0.4011, 0.7043], ["Y", 0.7962, 0.262, 0.7814], ["Y", 0.8981, 0.7395, 0.6079], ["Y", 0.5517, 0.2747, 0.8582], ["Y", 0.5841, 0.8055, 0.5821], ["Y", 0.8203, 0.5266, 0.7014], ["O", 0.2378, 0.0768, 0.961], ["N", 0.3345, 0.5363, 0.5253], ["O", 0.4189, 0.112, 0.7763], ["O", 0.8109, 0.8661, 0.5633], ["Y", 0.7769, 0.0209, 0.8578], ["O", 0.0047, 0.1934, 0.5458], ["O", 0.4374, 0.4151, 0.8893], ["O", 0.0668, 0.0735, 0.7288], ["O", 0.7018, 0.7065, 0.6282], ["Y", 0.5739, 0.5375, 0.7685], ["O", 0.6499, 0.6279, 0.7105], ["Sr", 0.0504, 0.0353, 0.9259], ["O", 0.6598, 0.6281, 0.8868], ["O", 0.6827, 0.0525, 0.9634], ["Y", 0.8945, 0.0259, 0.5987], ["O", 0.8443, 0.8269, 0.7323], ["O", 0.5518, 0.9151, 0.7177], ["O", 0.7763, 0.242, 0.4666], ["O", 0.2573, 0.4914, 0.6566], ["O", 0.8969, 0.6879, 0.8581], ["O", 0.5047, 0.3793, 0.8049], ["O", 0.3865, 0.8926, 0.9766], ["O", 0.6439, 0.6358, 0.5471], ["Y", 0.4147, 0.9529, 0.5097], ["Y", 0.8012, 0.7324, 0.9196], ["Y", 0.5973, 0.0375, 0.7689], ["O", 0.8826, 0.1621, 0.8884], ["Y", 0.2281, 0.6978, 0.52], ["N", 0.1221, 0.642, 0.4587], ["O", 0.6151, 0.6113, 0.444], ["O", 0.5083, 0.1987, 0.6565], ["O", 0.4303, 0.7741, 0.5338], ["O", 0.7737, 0.7572, 0.4767], ["Y", 0.0415, 0.4356, 0.7685], ["Sr", 0.4678, 0.1077, 0.5927], ["Sr", 0.3212, 0.0044, 0.8481], ["O", 0.0338, 0.8934, 0.6132], ["O", 0.4498, 0.4476, 0.7242], ["O", 0.2325, 0.5653, 0.9596], ["O", 0.9503, 0.4508, 0.4775], ["O", 0.2836, 0.0039, 0.5588], ["N", 0.7267, 0.1772, 0.5808], ["N", 0.2024, 0.6439, 0.8704], ["Y", 0.2428, 0.8657, 0.6178], ["O", 0.4368, 0.6415, 0.8062], ["O", 0.2698, 0.3157, 0.5771], ["Y", 0.5661, 0.5058, 0.928], ["O", 0.1852, 0.3878, 0.886], ["Y", 0.9782, 0.2341, 0.4846], ["N", 0.7524, 0.1211, 0.5503], ["Y", 0.0835, 0.5396, 0.9124], ["Y", 0.7514, 0.9409, 0.5058], ["O", 0.2292, 0.7696, 0.6826], ["O", 0.874, 0.3891, 0.9869], ["O", 0.2081, 0.6903, 0.5858]]}, "structure_after_r2scan": {"lattice_angstrom": [[11.229, 0.0, 0.0], [0.0, 11.229, 0.0], [0.0, 0.0, 32.94]], "sites_fractional": [["Ge", 0.9799, 0.9959, 0.4258], ["Ge", 0.1959, 0.2198, 0.4226], ["Ge", 0.0234, 0.5283, 0.4338], ["Ge", 0.2226, 0.7337, 0.4278], ["Ge", 0.5619, 0.0379, 0.4211], ["Ge", 0.7166, 0.2043, 0.4179], ["Ge", 0.5167, 0.4783, 0.4234], ["Ge", 0.7177, 0.7174, 0.4279], ["Ge", 0.3711, 0.1165, 0.3899], ["Ge", 0.3669, 0.6122, 0.3876], ["Ge", 0.8672, 0.1101, 0.3771], ["Ge", 0.873, 0.6172, 0.3871], ["Si", 0.1143, 0.3808, 0.3836], ["Si", 0.1189, 0.8727, 0.3852], ["Si", 0.6317, 0.3629, 0.3787], ["Si", 0.6267, 0.8698, 0.3826], ["Si", 0.2463, 0.9951, 0.3434], ["Si", 0.2457, 0.4945, 0.3417], ["Si", 0.7424, 0.9874, 0.3379], ["Si", 0.7516, 0.4971, 0.341], ["Ge", 0.9957, 0.2509, 0.3405], ["Ge", 0.9953, 0.7483, 0.3424], ["Ge", 0.491, 0.2441, 0.3416], ["Ge", 0.4937, 0.7442, 0.343], ["Ge", 0.1264, 0.1236, 0.2983], ["Ge", 0.3736, 0.3764, 0.2983], ["Ge", 0.1264, 0.6236, 0.2983], ["Ge", 0.3736, 0.8764, 0.2983], ["Ge", 0.6264, 0.1236, 0.2983], ["Ge", 0.8736, 0.3764, 0.2983], ["Ge", 0.6264, 0.6236, 0.2983], ["Ge", 0.8736, 0.8764, 0.2983], ["Ge", 0.0014, 0.9986, 0.2547], ["Ge", 0.2486, 0.2514, 0.2547], ["Ge", 0.0014, 0.4986, 0.2547], ["Ge", 0.2486, 0.7514, 0.2547], ["Ge", 0.5014, 0.9986, 0.2547], ["Ge", 0.7486, 0.2514, 0.2547], ["Ge", 0.5014, 0.4986, 0.2547], ["Ge", 0.7486, 0.7514, 0.2547], ["Ge", 0.3736, 0.1236, 0.2121], ["Ge", 0.3736, 0.6236, 0.2121], ["Ge", 0.8736, 0.1236, 0.2121], ["Ge", 0.8736, 0.6236, 0.2121], ["Si", 0.1264, 0.3764, 0.2121], ["Si", 0.1264, 0.8764, 0.2121], ["Si", 0.6264, 0.3764, 0.2121], ["Si", 0.6264, 0.8764, 0.2121], ["Si", 0.2486, 0.9986, 0.1705], ["Si", 0.2486, 0.4986, 0.1705], ["Si", 0.7486, 0.9986, 0.1705], ["Si", 0.7486, 0.4986, 0.1705], ["Ge", 0.0014, 0.2514, 0.1704], ["Ge", 0.0014, 0.7514, 0.1704], ["Ge", 0.5014, 0.2514, 0.1704], ["Ge", 0.5014, 0.7514, 0.1704], ["Ge", 0.1264, 0.1236, 0.1278], ["Ge", 0.3736, 0.3764, 0.1278], ["Ge", 0.1264, 0.6236, 0.1278], ["Ge", 0.3736, 0.8764, 0.1278], ["Ge", 0.6264, 0.1236, 0.1278], ["Ge", 0.8736, 0.3764, 0.1278], ["Ge", 0.6264, 0.6236, 0.1278], ["Ge", 0.8736, 0.8764, 0.1278], ["Ge", 0.0012, 0.0008, 0.0812], ["Ge", 0.2526, 0.2484, 0.0822], ["Ge", 0.0062, 0.5012, 0.0834], ["Ge", 0.2379, 0.7582, 0.084], ["Ge", 0.5054, 0.9986, 0.0828], ["Ge", 0.7504, 0.2499, 0.084], ["Ge", 0.5003, 0.5042, 0.0863], ["Ge", 0.7487, 0.7487, 0.0841], ["Ge", 0.3886, 0.1296, 0.038], ["Ge", 0.3656, 0.6265, 0.0462], ["Ge", 0.8689, 0.1228, 0.0376], ["Ge", 0.8848, 0.6357, 0.0414], ["Si", 0.1369, 0.3827, 0.04], ["Si", 0.1271, 0.8822, 0.0352], ["Si", 0.6389, 0.3957, 0.0461], ["Si", 0.6295, 0.872, 0.0401], ["Si", 0.2762, 0.9908, 0.9976], ["Si", 0.2781, 0.493, 0.9996], ["Si", 0.7545, 0.9819, 0.9959], ["Si", 0.7761, 0.4967, 0.0027], ["Ge", 0.9864, 0.2776, 0.0002], ["Ge", 0.9772, 0.7689, 0.9893], ["Ge", 0.5163, 0.2916, 0.9999], ["Ge", 0.4736, 0.758, 0.0015], ["Y", 0.5156, 0.9649, 0.927], ["O", 0.9146, 0.4238, 0.8838], ["O", 0.4298, 0.8349, 0.6319], ["O", 0.4611, 0.4873, 0.6214], ["Y", 0.1497, 0.1404, 0.5818], ["O", 0.0718, 0.1249, 0.4409], ["Sr", 0.4104, 0.6479, 0.6723], ["O", 0.7737, 0.9519, 0.6585], ["O", 0.8919, 0.5646, 0.5697], ["O", 0.4125, 0.8418, 0.8864], ["Y", 0.051, 0.785, 0.8555], ["Y", 0.3282, 0.2871, 0.7677], ["Y", 0.2836, 0.494, 0.5909], ["O", 0.8993, 0.983, 0.4715], ["Y", 0.5409, 0.7451, 0.847], ["O", 0.722, 0.5586, 0.962], ["O", 0.9285, 0.6322, 0.667], ["O", 0.636, 0.892, 0.8129], ["Y", 0.8023, 0.3012, 0.9224], ["Sr", 0.3675, 0.0295, 0.6925], ["O", 0.9861, 0.1624, 0.627], ["O", 0.6579, 0.6402, 0.806], ["O", 0.4984, 0.4106, 0.473], ["N", 0.9784, 0.7052, 0.9395], ["O", 0.595, 0.3098, 0.953], ["O", 0.1557, 0.8769, 0.8058], ["Y", 0.7691, 0.5175, 0.8438], ["O", 0.1563, 0.8798, 0.8992], ["Y", 0.1008, 0.5671, 0.6856], ["O", 0.1197, 0.1082, 0.8551], ["Y", 0.6432, 0.2433, 0.5185], ["O", 0.0153, 0.2493, 0.9486], ["Sr", 0.2418, 0.7282, 0.7663], ["O", 0.8536, 0.8903, 0.9745], ["O", 0.6838, 0.1531, 0.738], ["Y", 0.0385, 0.0355, 0.7951], ["O", 0.2139, 0.0538, 0.6405], ["O", 0.1885, 0.2887, 0.472], ["O", 0.4454, 0.1159, 0.8944], ["O", 0.6705, 0.8752, 0.8976], ["O", 0.1788, 0.3671, 0.8027], ["Y", 0.0892, 0.1816, 0.6853], ["O", 0.4768, 0.6831, 0.9542], ["O", 0.2981, 0.8083, 0.4692], ["O", 0.7445, 0.4111, 0.6521], ["O", 0.9572, 0.2323, 0.7958], ["O", 0.5591, 0.9556, 0.5517], ["Y", 0.6459, 0.5036, 0.604], ["N", 0.901, 0.9256, 0.8238], ["Y", 0.3377, 0.3316, 0.5092], ["Y", 0.7983, 0.5588, 0.5148], ["Sr", 0.6972, 0.1849, 0.6679], ["O", 0.5717, 0.9829, 0.4721], ["O", 0.6745, 0.3749, 0.8783], ["Sr", 0.9788, 0.8603, 0.6951], ["O", 0.0874, 0.5916, 0.7504], ["O", 0.2703, 0.2242, 0.7073], ["Y", 0.2723, 0.7448, 0.9206], ["N", 0.8, 0.4504, 0.77], ["Y", 0.4894, 0.6097, 0.5039], ["O", 0.3881, 0.403, 0.9833], ["Y", 0.29, 0.4833, 0.8464], ["Y", 0.7911, 0.7796, 0.7943], ["Y", 0.3838, 0.3436, 0.67], ["Sr", 0.2912, 0.2585, 0.9308], ["Y", 0.0362, 0.275, 0.8569], ["O", 0.6557, 0.1519, 0.8246], ["O", 0.7198, 0.4003, 0.547], ["Sr", 0.8983, 0.3454, 0.5944], ["O", 0.4603, 0.1866, 0.5233], ["Y", 0.6584, 0.8178, 0.6895], ["O", 0.029, 0.3715, 0.704], ["Y", 0.7698, 0.255, 0.7824], ["Y", 0.8792, 0.7158, 0.6082], ["Y", 0.5253, 0.2676, 0.8591], ["Y", 0.5669, 0.7931, 0.5835], ["Y", 0.7786, 0.547, 0.7032], ["O", 0.2226, 0.0667, 0.9608], ["N", 0.3231, 0.5254, 0.5252], ["O", 0.392, 0.1089, 0.7855], ["O", 0.7861, 0.8476, 0.5684], ["Y", 0.7579, 0.0123, 0.8577], ["O", 0.0103, 0.2277, 0.5438], ["O", 0.4172, 0.4103, 0.8912], ["O", 0.0439, 0.0442, 0.7272], ["O", 0.6837, 0.6866, 0.6319], ["Y", 0.5327, 0.5296, 0.7701], ["O", 0.5972, 0.6226, 0.7122], ["Sr", 0.0319, 0.0349, 0.9249], ["O", 0.6376, 0.6192, 0.8868], ["O", 0.6686, 0.0439, 0.9632], ["Y", 0.8671, 0.0055, 0.6047], ["O", 0.8051, 0.7678, 0.7288], ["O", 0.526, 0.9137, 0.7231], ["O", 0.7749, 0.2396, 0.4677], ["O", 0.2374, 0.4699, 0.6545], ["O", 0.8681, 0.684, 0.8562], ["O", 0.4601, 0.3748, 0.8079], ["O", 0.3748, 0.8883, 0.9785], ["O", 0.6259, 0.6233, 0.5485], ["Y", 0.405, 0.9452, 0.5105], ["Y", 0.7797, 0.7226, 0.9188], ["Y", 0.5675, 0.035, 0.7729], ["O", 0.8658, 0.154, 0.8879], ["Y", 0.2209, 0.69, 0.5203], ["N", 0.12, 0.6389, 0.4577], ["O", 0.6105, 0.6, 0.4459], ["O", 0.4885, 0.1834, 0.6572], ["O", 0.418, 0.7639, 0.5357], ["O", 0.759, 0.7447, 0.4798], ["Y", 0.0132, 0.4183, 0.7658], ["Sr", 0.4456, 0.1046, 0.5914], ["Sr", 0.2971, 0.9957, 0.8495], ["O", 0.0106, 0.8695, 0.6187], ["O", 0.4126, 0.4322, 0.7264], ["O", 0.2191, 0.5612, 0.9613], ["O", 0.9408, 0.4571, 0.4751], ["O", 0.264, 0.9875, 0.5588], ["N", 0.72, 0.1585, 0.5819], ["N", 0.1798, 0.6341, 0.873], ["Y", 0.2196, 0.8523, 0.6188], ["O", 0.4053, 0.6362, 0.8071], ["O", 0.2722, 0.2936, 0.5769], ["Y", 0.5473, 0.4991, 0.9291], ["O", 0.1702, 0.3784, 0.8887], ["Y", 0.977, 0.2574, 0.4832], ["N", 0.7618, 0.1025, 0.5514], ["Y", 0.0658, 0.5267, 0.9152], ["Y", 0.7432, 0.9302, 0.5089], ["O", 0.2052, 0.7483, 0.6839], ["O", 0.865, 0.3887, 0.9856], ["O", 0.1979, 0.6777, 0.5864]]}, "definitions": "The barrier for holes is the channel's valence edge less the insulator's, and that for electrons is the insulator's conduction edge less the channel's. By our own rule, the glass's valence edge passes over one filled level for every 20 anions, which in oxides usually puts it 0.2 to 0.7 eV under the highest, and with nitrogen can put it further. Its conduction edge passes over up to as many empty levels that are spread over fewer than ten atoms.", "run_times": ["r²SCAN and HSE06 on the channel's crystal in our DFT code (8 atoms): 227 s on 16 vCPUs (AMD EPYC).", "melt, quench and vibrations of the glass with PET-MAD, 6 runs (105 atoms): 1,587 to 2,153 s each on 4 vCPUs (AMD EPYC).", "r²SCAN relaxation of the glass in our DFT code, 6 runs (105 atoms): 114 to 481 s each on 16 vCPUs (AMD EPYC, Intel Xeon).", "levels of the glass in our DFT code, once with HSE06 and twice with dielectric-dependent PBE0, 6 runs (105 atoms): 226 to 676 s each on 16 vCPUs (AMD EPYC, Intel Xeon).", "melt and quench of the insulator on the channel with PET-MAD, 10 runs (220 atoms): 1,095 to 3,314 s each on 16 vCPUs (AMD EPYC).", "r²SCAN relaxation of the stack in our DFT code, 10 runs (220 atoms): 215 to 491 s each on 16 vCPUs (AMD EPYC, Intel Xeon)."]}